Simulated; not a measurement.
{"formula": "Cu5Ag2", "space_group": "C2/m", "property": "optical response and colour of a metal", "method": {"name": "r²SCAN", "program": "dft", "known_error": "In our tests on 21 metals, its reflectance near 633 nm missed the measured one by 4 percentage points in the median, but by 19 to 28 in copper, TiN and AuAl₂, and in an earlier test by 38 in VN."}, "notes": ["The spectrum is that of independent particles, without local fields or spin–orbit coupling. The free electrons' damping isn't calculated, but taken as 0.1 eV. The transitions between bands are smeared by 0.1 eV, and their lifetimes, which would smooth peaks and dips, are left out.", "A reflectance is a flat surface's at normal incidence, and the colour is that of its mirror reflection in daylight. They and ε are means over polarisations. The film is free-standing and has that mean ε, and the sunlight is AM1.5G. The sphere is far smaller than the wavelength, and a value for a range is a mean over photon energy.", "r²SCAN puts the filled d bands of Cu and Ag too high, so any transitions from them begin too low, in a true metal by some tenths of an eV.", "The lowest plasmon is taken as the first energy at which ε₁ rises through zero with an ε₂ under 2, or under 5 if that zero is sharp."], "structure": {"cell": {"a": 10.724, "b": 2.716, "c": 6.597, "beta": 106.24}, "sites": [["Cu", "2a", 0, 0, 0], ["Cu", "4i", 0.2907, 0, 0.867], ["Cu", "4i", 0.4116, 0, 0.246], ["Ag", "4i", 0.1282, 0, 0.4287]], "relaxed_in": "r²SCAN", "starting_structure": "a calculated one from the Open Quantum Materials Database"}, "values": {"unscreened_plasma_energy_of_free_electrons_eV": 8.27, "least_unscreened_plasma_energy_over_polarisations_eV": 8.05, "polarisation_of_plasmon_and_onset": "none, as they are those of the mean ε", "lowest_plasmon_eV": null, "interband_onset_eV": null, "reflectance_percent": {"450 nm": 58, "550 nm": 68, "633 nm": 77, "650 nm": 80}, "permittivity_at_633_nm": {"ε1": -11, "ε2": 6.4}, "interband_ε2": {"0.5 eV": 38, "0.75 eV": 17, "1 eV": 6.7, "1.25 eV": 3.3, "1.5 eV": 1.9, "2 eV": 5.9, "3 eV": 6.0, "5 eV": 5.2}, "plasmonic_quality_−ε1/ε2_at_633_nm": 1.8, "colour_CIELAB": {"L*": 86, "a*": 2, "b*": 9, "C*": 9}, "sunlight_absorbed_by_an_opaque_piece_percent": 18, "daylight_through_a_10_nm_film_percent": 43, "width_of_hyperbolic_range_eV": 0.0, "absorption_of_a_small_sphere_in_water_um2_per_um3": {"400 to 700 nm": 30, "700 to 1350 nm": 1.0}, "mean_interband_ε2_from_800_to_2500_nm": 11}, "ground_state": {"method": "r²SCAN", "program": "dft", "energy_above_hull_meV_per_atom": 85, "magnetic_order": "none"}, "notes_on_the_results": {"notes": ["The free electrons' plasma energy is 8.27 eV (8.4 along b, 8.3 at 11° from a and 8.0 at 28° from c). The mean ε₁ first rises through zero at 7.84 eV, but with an ε₂ of 2.4 that is too damped to count as a plasmon. With such a loss a zero counts only if its width is under a fifth of its energy, and this one's width is more than that energy. The mean ε has no plasmon up to 23 eV.", "Up to 8 eV, the mean ε₂ of the transitions between bands has local peaks of 6.6 at 2.4 eV and 6.1 at 4.4 eV. It is already over 1 at 0.3 eV, the lowest energy that is looked at, so no onset is given.", "At 633 nm, depending on the polarisation, the reflectance runs from 75 to 79%, a contrast of 4 points.", "The absorption of a small sphere of it in water has no strong, clear peak between 0.5 and 5 eV, but rises to 92 μm² per μm³ by 5 eV. The sphere's plasmon needs ε₁ near −3.5 and a small ε₂.", "From 7.62 eV to 8 eV, the highest that is looked at, ε₁ is negative for one polarisation and positive for another. But to count as hyperbolic it has to be larger in size than ε₂ in both, and no such range is 0.05 eV wide. Within that stretch it comes nearest at 7.84 eV, where ε is −0.17 + 2.4i at 22° from a and 0.15 + 2.4i along b."]}, "run_times": {"this_property": ["r²SCAN single point with independent-particle optics (7 atoms, 768 k-points, 99 bands, k·p interpolation between the k-points): 4.8 min on 4 vCPUs (Intel Xeon)."]}}